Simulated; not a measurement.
{"formula": "MoO2", "space_group": "P2_1/c", "property": "relaxed structure and ground state", "method": {"name": "PBE0", "program": "dft", "in_general": "The crystal is relaxed with density functional theory in a plane-wave PAW code, using PBE0, a hybrid functional with a quarter of exact exchange, with spin. DFT starts from a learned potential's guess (PET-MAD or PET-OMat) where that lies near the starting structure, and from the starting structure too where the guess goes far. A few collinear magnetic orders are tried wherever a moment survives, and the relaxation keeps the starting symmetry unless such an order lowers it. All this is at 0 K, for perfectly ordered crystals, without zero-point energy, spin–orbit coupling, a Hubbard U or long-range dispersion forces. Here r²SCAN relaxes each crystal first and searches its magnetic orders. PBE0 then relaxes it again on a coarser k-mesh, and its energy is corrected to the usual mesh by the change that r²SCAN shows between the two. In HSE06, where we tested it, that leaves an error of about 2 meV per atom in an insulator, and up to 20 in a metal. Where both functionals give a crystal no moments and a gap of over 0.15 eV, and r²SCAN shows that the coarser mesh displaces its structure, that is corrected in the same way."}, "caution": "Some of these results are doubtful; see the notes after them.", "values": {"volume_Å3_per_atom": 10.92, "density_g_per_cm3": 6.48, "formation_energy_eV_per_atom": -1.917, "band_gap_eV": 1.07, "least_direct_gap_eV": 1.29, "magnetic_order": "antiferromagnetic", "net_spin_moment_μB_per_formula_unit": 0.0, "largest_atomic_spin_moment_μB": 0.54}, "structure": {"cell": {"a": 5.531, "b": 4.85, "c": 5.622, "beta": 119.66}, "sites": [["Mo", "4e", 0.2313, 0.0107, 0.2136], ["O", "4e", 0.1088, 0.7169, 0.3768], ["O", "4e", 0.3908, 0.1997, 0.5904]], "relaxed_in": "PBE0", "starting_structure": "a calculated one from the Materials Project", "before_relaxation": {"space_group": "P2_1/c", "cell": {"a": 5.541, "b": 4.869, "c": 5.641, "beta": 120.18}, "sites": [["Mo", "4e", 0.2299, 0.0078, 0.2132], ["O", "4e", 0.1118, 0.719, 0.3777], ["O", "4e", 0.3906, 0.1979, 0.5917]]}}, "notes_on_the_results": {"notes": ["Relaxed MoO₂: space group P2_1/c, 12 atoms in the primitive cell, 10.92 Å³ per atom, 6.48 g/cm³", "Neighbours: Mo has 6 O at 1.96 to 2.08 Å and 1 Mo at 2.50 Å [MoO₆ octahedron, angles 82 to 102°]. O1 has 3 Mo (1 at 1.96, 1 at 1.99 and 1 at 2.00 Å). O2 has 3 Mo (1 at 1.96, 1 at 2.06 and 1 at 2.08 Å).", "Formation energy: −1.917 eV per atom, from bcc Mo (space group Im-3m) and O₂ molecules.", "Magnetism: antiferromagnetic, with no net moment. Spins are opposed in all of the Mo–Mo pairs at 2.50 Å and in none at 3.12 Å. The spins form (100) layers 2.2 to 2.6 Å apart, two up and two down. The pairs that O bridges at over 140° are Mo–O–Mo at 3.78 Å (143°), all parallel. The moments within atomic spheres, whose radii are about 0.4 of each atom's shortest bond and so grow with it, are Mo ±0.54 μB. r²SCAN's lowest order has no gap, and this order is the lowest with opposed spins that a search in r²SCAN with a U found. PBE0 didn't give both parallel and opposed spins in states that can be compared, so no energy between orders is given.", "PBE0 began from r²SCAN's result, and ran on a coarser k-mesh. r²SCAN makes this crystal a metal, unlike PBE0, so it can't correct the energy for that mesh, which may leave it off by a few meV per atom.", "r²SCAN had relaxed the crystal to 10.95 Å³ per atom.", "Band gap (PBE0): 1.07 eV, indirect. The least direct gap is 1.29 eV. That is in the zone of the magnetic cell, which is twice as large as the crystal's primitive cell and folds its bands. On this structure r²SCAN has no gap."]}, "run_times": {"this_calculation": ["r²SCAN single point, 8 runs (12 atoms): from 5 s (126 k-points, light settings) to 34 s (126 k-points, spin-polarised, light settings) on 4 vCPUs, summing to 2.0 min.", "r²SCAN single point, 9 runs: from 6 s (24 atoms, 48 k-points, spin-polarised) to 21 s (12 atoms, 672 k-points) on 16 vCPUs, summing to 96 s.", "r²SCAN relaxation (12 atoms, 288 k-points, 6 steps): 18 s on 16 vCPUs (Intel Xeon).", "r²SCAN+U single point, 14 runs: from 10 s (12 atoms, 126 k-points, light settings) to 33 s (12 atoms, 64 k-points, spin-polarised) on 4 vCPUs (Intel Xeon), summing to 5.3 min.", "r²SCAN+U single point, 14 runs (spin-polarised): from 6 s (24 atoms, 72 k-points, light settings) to 42 s (24 atoms, 80 k-points, light settings) on 16 vCPUs, summing to 3.8 min.", "r²SCAN+U search for the lowest filling of the orbitals, 2 runs (spin-polarised, light settings): 33 s (24 atoms, 12 k-points) and 5.0 min (12 atoms, 3×3×3 k-mesh) on 4 vCPUs (Intel Xeon).", "PBE0 single point, 6 runs: from 61 s (12 atoms, 96 k-points) to 6.2 min (24 atoms, 48 k-points, spin-polarised) on 16 vCPUs (AMD EPYC), summing to 19 min.", "PBEsol+U single point, 8 runs (spin-polarised): from 5 s (12 atoms, 3×3×3 k-mesh) to 23 s (24 atoms, 12 k-points) on 4 vCPUs, summing to 85 s.", "PBEsol+U search for the lowest filling of the orbitals, 2 runs (spin-polarised, light settings): 86 s (12 atoms, 3×3×3 k-mesh) and 99 s (24 atoms, 12 k-points) on 4 vCPUs.", "PBE0 single point, 3 runs (24 atoms, spin-polarised): from 66 s (48 k-points) to 3.0 min (64 k-points) on 16 vCPUs (AMD EPYC), summing to 5.3 min.", "PBE0 relaxation (24 atoms, 48 k-points, spin-polarised, 8 steps): 4.2 min on 16 vCPUs (AMD EPYC).", "PBE0 relaxation (12 atoms, 96 k-points, 7 steps): 4.8 min on 16 vCPUs (AMD EPYC).", "r²SCAN single point with band energies, 3 runs (24 atoms, 336 k-points, spin-polarised): from 23 s (bands at 56 k-points) to 37 s (bands at 250 k-points) on 16 vCPUs (AMD EPYC), summing to 86 s.", "PBE0 single point with band energies, 2 runs (24 atoms, 64 k-points, spin-polarised): 95 s (bands at 5 k-points) and 4.8 min (bands at 1 k-point) on 16 vCPUs.", "Together these used 14 vCPU-hours."]}}